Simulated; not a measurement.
{"formula": "Zr6Zn6N", "space_group": "Fd-3m", "property": "relaxed structure and formation energy", "method": {"name": "r²SCAN", "program": "dft", "known_error": "On alloys and other crystals with few anions or none in our tests, it missed measured formation enthalpies by 0.05 eV per atom and volumes by 1.5% on average. Its competing phases and elements may have used one too. Put on one zero, their energies agreed within 0.13 meV per atom in nine of ten, but about one magnetic run in fifty ended in another state."}, "notes": ["A learned potential took the relaxation's first steps, and DFT finished it. No distortion of lower symmetry was looked for, except any that an order of spins or orbitals brings, so the crystal may be unstable against one.", "The hull is built from a list of measured and predicted phases of these elements, in the same method. Most of those were relaxed by a learned potential and then loosely by DFT, which in a few left the potential's cell as it was.", "In our tests the cohesive energies of 22 transition metals missed by 0.4 eV per atom on average, and a compound carries its elements' errors in proportion.", "The states at the Fermi level are averaged over about 0.1 eV.", "A label such as Zn1 counts that element's sites, in the structure's order.", "The formation energy is relative to ω-Zr (lower in r²SCAN than its usual form), hcp Zn and N₂ molecules.", "Our list of phases has no other structure of this formula, so none was compared."], "caution": "Some of these results are doubtful; see the notes after them.", "values": {"formation_energy_eV_per_atom": -0.607, "energy_above_hull_meV_per_atom": 5, "cohesive_energy_eV_per_atom": 4.28, "band_gap_eV": 0.0, "states_at_fermi_level_per_eV_per_atom": 0.77, "unenhanced_sommerfeld_coefficient_mJ_per_K2_per_mol_of_atoms": 1.81, "density_g_per_cm3": 7.28, "volume_Å3_per_atom": 16.73, "magnetic_order": "ferromagnetic", "kind_of_order_is_decided_in_this_method": false, "net_moment_μB_per_formula_unit": 1.12, "dimensions_of_bonding": 3, "is_polar": false, "nearest_neighbours_Å": {"Zr–N": 2.29, "Zn–Zn": 2.58}, "neighbours": {"Zr": "1 N at 2.29 Å, 6 Zn (2 at 2.90, 2 at 3.07 and 2 at 3.08 Å) and 8 Zr (4 at 3.17 and 4 at 3.24 Å)", "Zn1": "6 Zn at 2.58 Å and 6 Zr at 3.07 Å [icosahedron]", "Zn2": "6 Zn (3 at 2.58 and 3 at 2.73 Å) and 6 Zr (3 at 2.90 and 3 at 3.08 Å)", "N": "6 Zr at 2.29 Å [NZr₆ octahedron]"}, "lowest_mixture_of_other_formulas": [{"formula": "ZrZn2", "space_group": "Fd-3m", "share_of_atoms": 0.462, "formation_energy_eV_per_atom": -0.374, "structure_is_from": "the Materials Project"}, {"formula": "Zr3ZnN", "space_group": "Cmcm", "share_of_atoms": 0.385, "formation_energy_eV_per_atom": -1.012, "structure_is_from": "the Materials Project"}, {"formula": "ZrZn", "space_group": "Pm-3m", "share_of_atoms": 0.154, "formation_energy_eV_per_atom": -0.322, "structure_is_from": "the Materials Project"}], "energy_above_that_mixture_meV_per_atom": 5}, "structure": {"origin_choice": 2, "cell": {"a": 12.027}, "sites": [["Zr", "48f", 0.4345, 0.125, 0.125], ["Zn", "16c", 0, 0, 0], ["Zn", "32e", 0.2054, 0.2054, 0.2054], ["N", "8b", 0.375, 0.375, 0.375]], "relaxed_in": "r²SCAN", "before_relaxation": {"source": "a guess, made by putting other elements into another crystal's structure, and relaxing or resizing it with learned potentials", "space_group": "Fd-3m", "origin_choice": 2, "cell": {"a": 12.035}, "sites": [["Zr", "48f", 0.4351, 0.125, 0.125], ["Zn", "16c", 0, 0, 0], ["Zn", "32e", 0.206, 0.206, 0.206], ["N", "8b", 0.375, 0.375, 0.375]]}}, "notes_on_the_results": {"notes": ["The relaxed crystal is itself among the listed phases, one built by analogy with a form of Hf₆Zn₆N.", "The magnetic order is undecided, since the lowest states are too close to rank with confidence. DFT often gives a metal weak moments that the real one lacks, so this one's may not be real."]}, "run_times": {"relaxation_and_ground_state": ["The learned potential PET-MAD, first guess at the structure, which DFT may not use (26 atoms): 8 s on 4 vCPUs (AMD EPYC).", "r²SCAN single point, 7 runs (26 atoms): from 13 s (4×4×4 k-mesh, light settings) to 59 s (4×4×4 k-mesh, spin-polarised, light settings) on 4 vCPUs (AMD EPYC), summing to 3.2 min.", "r²SCAN single point, 6 runs (spin-polarised): from 14 s (26 atoms, 4×4×4 k-mesh, light settings) to 83 s (52 atoms, 32 k-points, light settings) on 16 vCPUs (AMD EPYC), summing to 3.6 min.", "r²SCAN relaxation, 2 runs (26 atoms, 5×5×5 k-mesh): 14 s (4 steps) and 27 s (spin-polarised, 5 steps) on 16 vCPUs (AMD EPYC).", "r²SCAN single point with band energies (26 atoms, 6×6×6 k-mesh, bands at 29 k-points, spin-polarised): 32 s on 16 vCPUs (AMD EPYC).", "Together these used 91 vCPU-minutes."]}}